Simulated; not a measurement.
{"formula": "TlInSe2", "space_group": "I4/mcm", "property": "relaxed structure and ground state", "method": {"name": "PBE+D3", "program": "dft", "in_general": "The crystal is relaxed with density functional theory in a plane-wave PAW code, using PBE+D3, with spin. That is PBE, a GGA functional, with the D3(BJ) correction for dispersion forces. DFT starts from a learned potential's guess (PET-MAD or PET-OMat) where that lies near the starting structure, and from the starting structure too where the guess goes far. A few collinear magnetic orders are tried wherever a moment survives, and the relaxation keeps the starting symmetry unless such an order lowers it. All this is at 0 K, for perfectly ordered crystals, without zero-point energy, spin–orbit coupling or a Hubbard U.", "caveats": ["Spin–orbit coupling, which is left out, may narrow or close this gap. In our tests on 202 insulators with thallium, pooled over methods from PBE and r²SCAN to hybrids and G₀W₀, it took 0.15 eV off the gap in the median, and up to 1.0."]}, "structure": {"cell": {"a": 8.035, "c": 6.868}, "sites": [["Tl", "4a", 0, 0, 0.25], ["In", "4b", 0, 0.5, 0.25], ["Se", "8h", 0.176, 0.676, 0]], "relaxed_in": "PBE+D3", "starting_structure": "a measured one from the Crystallography Open Database", "before_relaxation": {"space_group": "I4/mcm", "cell": {"a": 8.064, "c": 6.833}, "sites": [["Tl", "4a", 0, 0, 0.25], ["In", "4b", 0, 0.5, 0.25], ["Se", "8h", 0.174, 0.674, 0]]}}, "values": {"volume_Å3_per_atom": 27.71, "density_g_per_cm3": 7.15, "formation_energy_eV_per_atom": -0.518, "band_gap_eV": 0.55, "least_direct_gap_eV": 0.55, "magnetic_order": "none"}, "measured": ["Measured at an unlisted temperature: a = 8.064 Å and c = 6.833 Å (Banys et al., Materials Letters 9, 269, 1990; COD 1537727). The relaxed volume is 0.2% smaller. In the measured cell, the relaxed fractional coordinates put every atom within 0.03 Å of its measured place."], "notes_on_the_results": {"notes": ["Relaxed TlInSe₂: space group I4/mcm, 8 atoms in the primitive cell, 27.71 Å³ per atom, 7.15 g/cm³", "Neighbours: Tl has 8 Se at 3.42 Å and 2 Tl at 3.43 Å. In has 4 Se at 2.64 Å [InSe₄ tetrahedron, angles 99 to 115°]. Se has 2 In at 2.64 Å (81° apart) and 4 Tl at 3.42 Å. The shortest In–In distance is 3.43 Å.", "Formation energy: −0.518 eV per atom, from hcp Tl (space group P6_3/mmc), fcc In (space group Fm-3m, not its usual form) and trigonal Se (space group P3_121).", "Magnetism: no moments survive from a start with parallel spins.", "Band gap (PBE+D3): 0.55 eV, direct, at the zone-boundary point k = (1, 0, 0). Spin–orbit coupling, which is left out, may narrow or close this gap. In our tests on 202 insulators with thallium, pooled over methods from PBE and r²SCAN to hybrids and G₀W₀, it took 0.15 eV off the gap in the median, and up to 1.0. Here k is in the reciprocal axes of the conventional cell."]}, "run_times": {"this_calculation": ["PBE+D3 single point (8 atoms, 45 k-points, spin-polarised): 8 s on 4 vCPUs (Intel Xeon).", "PBE+D3 relaxation, 3 runs (8 atoms): from 8 s (192 k-points, 2 steps) to 20 s (45 k-points, 7 steps) on 4 vCPUs, summing to 40 s.", "PBE+D3 single point with band energies, 2 runs (8 atoms, 5×5×5 k-mesh): 6 s (bands at 3 k-points) and 7 s (bands at 59 k-points) on 4 vCPUs.", "s-dftd3, D3 dispersion energies at several volumes (8 atoms): 1 s on 4 vCPUs (AMD EPYC).", "Together these used 4.1 vCPU-minutes."]}}